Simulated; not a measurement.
{"formula": "Cu7Ag", "space_group": "Cmmm", "property": "surface energy and work function", "of": {"face": "(0 1 0)", "terminations": ["2 Cu, with Cu at 1.20 Å beneath it as cut", "CuAg, with 2 Cu at 1.34 Å beneath it as cut"]}, "method": {"name": "r²SCAN on a slab", "program": "dft", "known_error": "In our r²SCAN tests, work functions were 0.2 eV too low on average and up to 0.7 (37 faces of 16 crystals), and five elements' mean surface energies within 21% of measurement; compounds' are untested."}, "notes": ["The surface stress is rough: in our test on one face of a metal, it went from 0.8 to 1.9 N/m with the mesh and the thickness.", "The cut breaks 37.2 Cu–Cu (2.54 to 2.69 Å) and 26.5 Cu–Ag (2.63 to 2.64 Å) bonds per nm², for the two new faces together.", "The slab's two sides differ, so its energy and stress are their means, and any pair of numbers is in the order of the terminations.", "The slab is bare and stoichiometric. A learned potential (PET-OMat) chose its cut and starting positions, from which r²SCAN relaxed it, with its middle held. A reconstruction may have been missed, and no other thickness was tried."], "values": {"mean_surface_energy_J_per_m2": 1.55, "work_function_eV": [4.42, 4.31], "mean_tensile_surface_stress_averaged_over_directions_N_per_m": 2.2, "outer_atoms_move_out_from_slab_middle_A": [{"Cu": -0.1}, {"Ag": 0.11, "Cu": -0.17}]}, "structure": {"cell": {"a": 5.189, "b": 10.359, "c": 3.631}, "sites": [["Cu", "2a", 0, 0, 0], ["Cu", "4i", 0, 0.2456, 0], ["Cu", "8q", 0.2419, 0.1298, 0.5], ["Ag", "2b", 0.5, 0, 0]], "relaxed_in": "r²SCAN", "starting_structure": "a calculated one from the Open Quantum Materials Database", "slab": {"atoms": 24, "thickness_A": 15.5, "surface_cell": {"a": 3.63, "b": 5.19, "gamma": 90.0}}}, "ground_state": {"method": "r²SCAN", "program": "dft", "energy_above_hull_meV_per_atom": 57, "magnetic_order": "none"}, "notes_on_the_results": {"notes": ["Another cut of this face gives 1.59 J/m².", "The remaining notes are on the crystal's structure and ground state.", "Another structure of this formula, one from OQMD in space group Pmmm, lies 6 meV per atom below the crystal."]}, "run_times": {"this_property": ["The learned potential PET-OMat, first guess at the structure, which DFT may not use (8 atoms): 11 s on 4 vCPUs (Intel Xeon).", "The learned potential PET-OMat, screening and relaxations of candidate slabs, 3 runs (at most 112 atoms): from 45 s (1 face) to 2.8 min (13 faces) on 16 vCPUs (AMD EPYC), summing to 4.4 min.", "r²SCAN relaxation in a fixed cell, 5 runs (cell with vacuum): from 31 s (24 atoms, 70 k-points, 3 steps) to 88 s (48 atoms, 40 k-points, 4 steps) on 16 vCPUs (AMD EPYC), summing to 4.0 min.", "r²SCAN single point, 10 runs: from 20 s (8 atoms, 1,984 k-points) to 77 s (48 atoms, 75 k-points, cell with vacuum) on 16 vCPUs (AMD EPYC), summing to 7.5 min.", "Together these used 4.3 vCPU-hours.", "These runs were for 5 cuts of its faces together."]}}